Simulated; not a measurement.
{"formula": "Ni0.083Cu0.917Nb2O6", "space_group": "Pbcn", "property": "random alloy", "of": {"alloy": "Ni1-xCuxNb2O6", "x": 0.917}, "method": {"name": "r²SCAN+U (U = 2.4 eV on Ni) on a special quasirandom cell of 108 atoms, at 0 K and without the entropy of mixing; the gap is HSE06's without spin–orbit coupling, from that cell's highest filled level to its lowest empty one", "program": "The DFT code, and icet 4.0 for the arrangement", "known_error": "In our tests on 44 magnetic insulators of 3d metals, HSE06 missed the measured gap, mostly an edge of absorption, by 0.7 eV on average, and was usually too wide."}, "notes": ["The gap is that of one small arrangement, whose outermost levels may lie on a few atoms, so it can differ in a larger cell.", "In our tests two codes' mixing energies differed by up to 1.3 meV per atom, which here would be 0.15 eV in the interaction parameter.", "r²SCAN+U can choose the wrong magnetic order for an end member, or give one to a crystal that really has none.", "The cell holds a single Ni atom, so it shows an isolated impurity and no clusters.", "The distances are means over each shared site's 6 nearest atoms.", "The formation energy is relative to fcc Cu, Ni's fitted energy, bcc Nb and O₂'s fitted energy.", "r²SCAN binds monovalent Cu in oxides too weakly against divalent Cu and the metal, by about 0.1 eV for each Cu atom in our test against measurement. So it makes Cu₂O unstable against CuO and Cu, though the real one is stable."], "values": {"band_gap_eV": 3.44, "mixing_energy_meV_per_atom": -2.3, "interaction_parameter_eV_per_shared_site": -0.265, "formation_energy_eV_per_atom": -2.524, "net_spin_moment_μB_per_atom": 0.12, "mean_sizes_of_spin_moments_in_atomic_spheres_μB": {"Cu": 0.7, "Ni": 1.69}, "density_g_per_cm3": 5.59, "volume_Å3_per_atom": 11.38, "volume_above_vegards_law_percent": 0.6, "mean_nearest_neighbour_distances_Å": {"Ni–O": 2.08, "Cu–O": 2.1}}, "structure": {"cell": {"a": 14.198, "b": 5.774, "c": 5.001}, "sites": [[{"Ni": 0.083, "Cu": 0.917}, "4c", 0, 0.1541, 0.25], ["Nb", "8d", 0.1601, 0.3197, 0.7644], ["O", "8d", 0.078, 0.1257, 0.9334], ["O", "8d", 0.0972, 0.3938, 0.4402], ["O", "8d", 0.2453, 0.379, 0.096]], "relaxed_in": "r²SCAN+U", "starting_structure": "one between the relaxed NiNb2O6 and CuNb2O6, both begun in the structure of NiNb2O6, which is a measured one from the Crystallography Open Database"}, "ground_state": {"method": "r²SCAN+U", "program": "dft", "energy_above_hull_meV_per_atom": 4}, "notes_on_the_results": {"notes": ["By a learned potential, CuNb2O6 would distort in this structure and gain 9 meV per atom. Its energy and volume leave that out, while the alloy's cell was free to distort, so the mixing energy may be too low, and the departure from Vegard's law may be the distortion's.", "Among measured and predicted phases the hull is of Nb2O5 (C2/c), CuO (C2/c) and NiNb2O6 (Pbcn), and lies 6 meV per atom below the end members in this structure, from which the mixing energy is taken.", "The cell's spins were started in the ferromagnetic order that was found for CuNb2O6, but any on Ni as they lie in NiNb2O6. No other start was tried, so a lower state may exist, and a real alloy's spins may be disordered. The mixing energy is taken from each end member's own lowest state, which for NiNb2O6 is ferromagnetic.", "The structure is the supercell's average, in NiNb2O6's symmetry, and the atoms lie up to 0.22 Å from its sites. A learned potential took the relaxation's first steps, and DFT finished it."]}, "run_times": {"this_property": ["The learned potential PET-OMat, first guess at the structure, which DFT may not use (36 atoms): 10 s on 4 vCPUs (AMD EPYC).", "r²SCAN+U single point, 5 runs (36 atoms, 24 k-points): from 15 s (light settings) to 40 s (spin-polarised, light settings) on 4 vCPUs (AMD EPYC), summing to 2.5 min.", "r²SCAN+U single point, 14 runs (spin-polarised): from 11 s (36 atoms, 24 k-points, light settings) to 77 s (36 atoms, 100 k-points) on 16 vCPUs, summing to 7.5 min.", "r²SCAN+U relaxation (36 atoms, 24 k-points, spin-polarised, 6 steps): 28 s on 16 vCPUs (Intel Xeon).", "r²SCAN+U single point with band energies (36 atoms, 100 k-points, bands at 49 k-points, spin-polarised): 2.1 min on 16 vCPUs (AMD EPYC).", "r²SCAN+U single point with band energies (36 atoms, 100 k-points, bands at 18 k-points, spin-polarised): 4 s on one H100 GPU.", "The learned potential PET-MAD, first guess at the structure, which DFT may not use (36 atoms): 11 s on 4 vCPUs (Intel Xeon).", "r²SCAN single point, 2 runs (36 atoms): 47 s (50 k-points, light settings) and 68 s (24 k-points, spin-polarised) on 4 vCPUs (Intel Xeon).", "r²SCAN single point, 19 runs (spin-polarised): from 8 s (36 atoms, 48 k-points, light settings) to 92 s (72 atoms, 30 k-points, light settings) on 16 vCPUs, summing to 14 min.", "r²SCAN relaxation (36 atoms, 50 k-points, spin-polarised, 7 steps): 21 s on 16 vCPUs (AMD EPYC).", "r²SCAN single point with band energies, 2 runs (36 atoms, 100 k-points, spin-polarised): 33 s (bands at 86 k-points) and 48 s (bands at 11 k-points) on 16 vCPUs.", "The learned potential PET-OMat, relaxations of the shaken end members, with the choice of their supercell (108 atoms): 94 s on 4 vCPUs (Intel Xeon).", "icet and the learned potential PET-OMat, search for a special quasirandom structure, and its relaxation to start DFT from (108 atoms): 83 s on 4 vCPUs (Intel Xeon).", "r²SCAN+U relaxation (108 atoms, 24 k-points, spin-polarised, 7 steps): 26 min on 16 vCPUs (Intel Xeon).", "r²SCAN+U single point (108 atoms, 36 k-points, spin-polarised): 12 min on 16 vCPUs (Intel Xeon).", "r²SCAN+U single point with band energies, 3 runs (108 atoms, 36 k-points, spin-polarised): from 16 min (bands at 29 k-points) to 25 min (bands at 55 k-points) on 16 vCPUs (Intel Xeon), summing to 64 min.", "HSE06 single point with band energies (108 atoms, 4 k-points, bands at 1 k-point, spin-polarised): 7.0 min on 32 vCPUs (Intel Xeon).", "Together these used 38 vCPU-hours and 4 s of an H100.", "Its runs, timed or not, include those on its pure end members."]}}